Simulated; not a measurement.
{"formula": "NaH2PO4·2H2O", "space_group": "P2_12_12_1", "property": "Raman spectrum", "method": {"name": "harmonic modes at Γ, from force constants, Born charges and Raman tensors by perturbation theory in r²SCAN, with Placzek's formula for a powder's areas at 532 nm and 300 K, off resonance", "program": "The DFT code, with our own scripts for the modes, their symmetries and their areas", "known_error": "In our tests on 40 insulators, half of 110 measured Raman lines were met within 1.4%, and nine in ten within 7%; the line of largest area was the one that is measured strongest in 8 of 10 crystals (whose spectra we took from memory), and no efficiency was set against a measured one."}, "notes": ["Strongest means of largest area. Widths aren't calculated, and a narrow line may stand taller.", "Only a few kinds of bond are examined in naming a mode's motion, so it may also stretch others.", "Polar modes are given at their transverse frequencies, with only the Raman area that is scattered within about 15 cm⁻¹ of those. Their longitudinal and oblique waves scatter at other frequencies, and are left out of the lines, the total and the shares.", "Stability away from Γ wasn't calculated.", "The remaining notes are on the crystal's structure and ground state.", "The gap in r²SCAN is typically 20 to 30% too narrow, by our tests."], "caution": "Some of these results are doubtful; see the notes after them.", "values": {"lines_allowed_by_symmetry": 165, "strongest_line_cm-1": 2628, "strongest_line_percent_of_area": 13, "strongest_line_efficiency_1e-9_per_cm_per_sr": 32, "total_efficiency_1e-9_per_cm_per_sr": 250, "lines": [{"frequency_cm-1": 62, "symmetry": "A", "area_percent_of_strongest": 2, "kinetic_energy_and_motion": "O 72%, P 20%; shifts H₂PO₄ groups"}, {"frequency_cm-1": 76, "symmetry": "A", "area_percent_of_strongest": 1, "kinetic_energy_and_motion": "O 73%"}, {"frequency_cm-1": 87, "symmetry": "B1", "area_percent_of_strongest": "<1", "kinetic_energy_and_motion": "O 72%, Na 17%"}, {"frequency_cm-1": 89, "symmetry": "B3", "area_percent_of_strongest": 1, "kinetic_energy_and_motion": "O 79%"}, {"frequency_cm-1": 91, "symmetry": "A", "area_percent_of_strongest": 1, "kinetic_energy_and_motion": "O 71%, Na 20%"}, {"frequency_cm-1": 93, "symmetry": "B2", "area_percent_of_strongest": "<1", "kinetic_energy_and_motion": "O 73%, P 19%; shifts H₂PO₄ groups"}, {"frequency_cm-1": 94, "symmetry": "A", "area_percent_of_strongest": "<1", "kinetic_energy_and_motion": "O 68%, P 21%; shifts H₂PO₄ groups"}, {"frequency_cm-1": 95, "symmetry": "B1", "area_percent_of_strongest": "<1", "kinetic_energy_and_motion": "O 75%, P 15%"}, {"frequency_cm-1": 96, "symmetry": "B3", "area_percent_of_strongest": "<1", "kinetic_energy_and_motion": "O 86%"}, {"frequency_cm-1": 96, "symmetry": "B1", "area_percent_of_strongest": "<1", "kinetic_energy_and_motion": "O 59%, Na 26%"}, {"frequency_cm-1": 103, "symmetry": "B2", "area_percent_of_strongest": "<1", "kinetic_energy_and_motion": "O 68%, Na 27%"}, {"frequency_cm-1": 104, "symmetry": "A", "area_percent_of_strongest": "<1", "kinetic_energy_and_motion": "O 64%, Na 30%"}, {"frequency_cm-1": 112, "symmetry": "B2", "area_percent_of_strongest": "<1", "kinetic_energy_and_motion": "O 72%, P 22%; shifts H₂PO₄ groups"}, {"frequency_cm-1": 119, "symmetry": "B1", "area_percent_of_strongest": 3, "kinetic_energy_and_motion": "O 70%, Na 16%"}, {"frequency_cm-1": 121, "symmetry": "B3", "area_percent_of_strongest": "<1", "kinetic_energy_and_motion": "O 65%, Na 27%"}, {"frequency_cm-1": 123, "symmetry": "B3", "area_percent_of_strongest": "<1", "kinetic_energy_and_motion": "O 65%, Na 28%"}, {"frequency_cm-1": 124, "symmetry": "B2", "area_percent_of_strongest": 2, "kinetic_energy_and_motion": "O 61%, Na 27%"}, {"frequency_cm-1": 128, "symmetry": "B2", "area_percent_of_strongest": "<1", "kinetic_energy_and_motion": "O 79%"}, {"frequency_cm-1": 132, "symmetry": "B3", "area_percent_of_strongest": "<1", "kinetic_energy_and_motion": "O 83%"}, {"frequency_cm-1": 133, "symmetry": "B1", "area_percent_of_strongest": "<1", "kinetic_energy_and_motion": "O 76%"}, {"frequency_cm-1": 135, "symmetry": "A", "area_percent_of_strongest": 2, "kinetic_energy_and_motion": "O 82%"}, {"frequency_cm-1": 147, "symmetry": "B3", "area_percent_of_strongest": "<1", "kinetic_energy_and_motion": "O 65%, Na 18%"}, {"frequency_cm-1": 149, "symmetry": "A", "area_percent_of_strongest": "<1", "kinetic_energy_and_motion": "O 73%, Na 19%; shifts H₂O groups"}, {"frequency_cm-1": 156, "symmetry": "B3", "area_percent_of_strongest": 5, "kinetic_energy_and_motion": "O 60%, Na 33%"}, {"frequency_cm-1": 156, "symmetry": "B1", "area_percent_of_strongest": 2, "kinetic_energy_and_motion": "O 80%"}, {"frequency_cm-1": 163, "symmetry": "B2", "area_percent_of_strongest": 5, "kinetic_energy_and_motion": "O 74%; shifts H₂O groups"}, {"frequency_cm-1": 164, "symmetry": "B3", "area_percent_of_strongest": 2, "kinetic_energy_and_motion": "O 78%; shifts H₂O groups"}, {"frequency_cm-1": 171, "symmetry": "B2", "area_percent_of_strongest": "<1", "kinetic_energy_and_motion": "O 58%, Na 37%"}, {"frequency_cm-1": 172, "symmetry": "B1", "area_percent_of_strongest": "<1", "kinetic_energy_and_motion": "O 68%, Na 20%"}, {"frequency_cm-1": 174, "symmetry": "A", "area_percent_of_strongest": 3, "kinetic_energy_and_motion": "O 60%, Na 29%"}, {"frequency_cm-1": 176, "symmetry": "A", "area_percent_of_strongest": 1, "kinetic_energy_and_motion": "Na 53%, O 39%"}, {"frequency_cm-1": 180, "symmetry": "B1", "area_percent_of_strongest": "<1", "kinetic_energy_and_motion": "O 57%, Na 27%"}, {"frequency_cm-1": 183, "symmetry": "B2", "area_percent_of_strongest": "<1", "kinetic_energy_and_motion": "O 57%, Na 37%"}, {"frequency_cm-1": 195, "symmetry": "B1", "area_percent_of_strongest": "<1", "kinetic_energy_and_motion": "O 64%, Na 30%"}, {"frequency_cm-1": 197, "symmetry": "B3", "area_percent_of_strongest": "<1", "kinetic_energy_and_motion": "Na 45%, O 40%"}, {"frequency_cm-1": 200, "symmetry": "A", "area_percent_of_strongest": 1, "kinetic_energy_and_motion": "O 77%; shifts H₂O groups"}, {"frequency_cm-1": 200, "symmetry": "B2", "area_percent_of_strongest": "<1", "kinetic_energy_and_motion": "O 75%, Na 18%; shifts H₂O groups"}, {"frequency_cm-1": 207, "symmetry": "A", "area_percent_of_strongest": 1, "kinetic_energy_and_motion": "O 70%, Na 23%; shifts H₂O groups"}, {"frequency_cm-1": 209, "symmetry": "B1", "area_percent_of_strongest": "<1", "kinetic_energy_and_motion": "O 81%; shifts H₂O groups"}, {"frequency_cm-1": 211, "symmetry": "B3", "area_percent_of_strongest": 1, "kinetic_energy_and_motion": "O 72%"}, {"frequency_cm-1": 217, "symmetry": "B1", "area_percent_of_strongest": "<1", "kinetic_energy_and_motion": "O 72%, Na 22%; shifts H₂O groups"}, {"frequency_cm-1": 222, "symmetry": "B2", "area_percent_of_strongest": "<1", "kinetic_energy_and_motion": "O 80%; shifts H₂O groups"}, {"frequency_cm-1": 223, "symmetry": "B3", "area_percent_of_strongest": "<1", "kinetic_energy_and_motion": "O 63%, Na 27%; shifts H₂O groups"}, {"frequency_cm-1": 232, "symmetry": "B2", "area_percent_of_strongest": "<1", "kinetic_energy_and_motion": "O 67%, Na 27%"}, {"frequency_cm-1": 233, "symmetry": "A", "area_percent_of_strongest": "<1", "kinetic_energy_and_motion": "O 71%, Na 15%"}, {"frequency_cm-1": 234, "symmetry": "B1", "area_percent_of_strongest": "<1", "kinetic_energy_and_motion": "O 51%, Na 44%"}, {"frequency_cm-1": 236, "symmetry": "B2", "area_percent_of_strongest": "<1", "kinetic_energy_and_motion": "O 82%"}, {"frequency_cm-1": 249, "symmetry": "B3", "area_percent_of_strongest": "<1", "kinetic_energy_and_motion": "O 67%, Na 24%; shifts H₂O groups"}, {"frequency_cm-1": 250, "symmetry": "B1", "area_percent_of_strongest": "<1", "kinetic_energy_and_motion": "O 80%; shifts H₂O groups"}, {"frequency_cm-1": 251, "symmetry": "A", "area_percent_of_strongest": 3, "kinetic_energy_and_motion": "O 60%, Na 29%"}, {"frequency_cm-1": 256, "symmetry": "A", "area_percent_of_strongest": 1, "kinetic_energy_and_motion": "O 78%"}, {"frequency_cm-1": 258, "symmetry": "B3", "area_percent_of_strongest": 1, "kinetic_energy_and_motion": "O 69%"}, {"frequency_cm-1": 265, "symmetry": "B2", "area_percent_of_strongest": "<1", "kinetic_energy_and_motion": "O 62%, Na 31%"}, {"frequency_cm-1": 272, "symmetry": "A", "area_percent_of_strongest": 3, "kinetic_energy_and_motion": "O 71%, Na 23%; shifts H₂O groups"}, {"frequency_cm-1": 276, "symmetry": "B3", "area_percent_of_strongest": "<1", "kinetic_energy_and_motion": "O 66%, Na 24%; shifts H₂O groups"}, {"frequency_cm-1": 281, "symmetry": "B2", "area_percent_of_strongest": "<1", "kinetic_energy_and_motion": "O 65%, Na 28%; shifts H₂O groups"}, {"frequency_cm-1": 282, "symmetry": "B1", "area_percent_of_strongest": "<1", "kinetic_energy_and_motion": "O 60%, Na 33%; shifts H₂O groups"}, {"frequency_cm-1": 373, "symmetry": "A", "area_percent_of_strongest": "<1", "kinetic_energy_and_motion": "O 95%; bends H₂PO₄ groups"}, {"frequency_cm-1": 373, "symmetry": "B3", "area_percent_of_strongest": 2, "kinetic_energy_and_motion": "O 95%; bends H₂PO₄ groups"}, {"frequency_cm-1": 384, "symmetry": "B2", "area_percent_of_strongest": "<1", "kinetic_energy_and_motion": "O 94%; bends H₂PO₄ groups"}, {"frequency_cm-1": 388, "symmetry": "B1", "area_percent_of_strongest": 2, "kinetic_energy_and_motion": "O 90%; bends H₂PO₄ groups"}, {"frequency_cm-1": 396, "symmetry": "A", "area_percent_of_strongest": 5, "kinetic_energy_and_motion": "O 90%; bends H₂PO₄ groups"}, {"frequency_cm-1": 412, "symmetry": "B3", "area_percent_of_strongest": 8, "kinetic_energy_and_motion": "O 90%; bends H₂PO₄ groups"}, {"frequency_cm-1": 443, "symmetry": "B2", "area_percent_of_strongest": 3, "kinetic_energy_and_motion": "O 65%, H 34%; bends H₂PO₄ groups"}, {"frequency_cm-1": 454, "symmetry": "B1", "area_percent_of_strongest": 2, "kinetic_energy_and_motion": "O 89%; bends H₂PO₄ groups"}, {"frequency_cm-1": 459, "symmetry": "A", "area_percent_of_strongest": "<1", "kinetic_energy_and_motion": "H 89%; turns H₂O groups"}, {"frequency_cm-1": 467, "symmetry": "B2", "area_percent_of_strongest": 2, "kinetic_energy_and_motion": "H 81%; turns H₂O groups"}, {"frequency_cm-1": 479, "symmetry": "B2", "area_percent_of_strongest": 4, "kinetic_energy_and_motion": "H 60%, O 33%; turns H₂O groups"}, {"frequency_cm-1": 480, "symmetry": "A", "area_percent_of_strongest": "<1", "kinetic_energy_and_motion": "H 57%, O 33%; turns H₂O groups"}, {"frequency_cm-1": 490, "symmetry": "B3", "area_percent_of_strongest": "<1", "kinetic_energy_and_motion": "O 61%, P 20%, H 19%; bends H₂PO₄ groups"}, {"frequency_cm-1": 498, "symmetry": "A", "area_percent_of_strongest": 12, "kinetic_energy_and_motion": "O 48%, H 32%, P 20%; bends H₂PO₄ groups"}, {"frequency_cm-1": 499, "symmetry": "B2", "area_percent_of_strongest": 1, "kinetic_energy_and_motion": "O 67%, P 19%; bends H₂PO₄ groups"}, {"frequency_cm-1": 504, "symmetry": "B1", "area_percent_of_strongest": 1, "kinetic_energy_and_motion": "H 46%, O 41%"}, {"frequency_cm-1": 515, "symmetry": "B2", "area_percent_of_strongest": 2, "kinetic_energy_and_motion": "O 72%, P 23%; bends H₂PO₄ groups"}, {"frequency_cm-1": 520, "symmetry": "B1", "area_percent_of_strongest": "<1", "kinetic_energy_and_motion": "O 72%; bends H₂PO₄ groups"}, {"frequency_cm-1": 524, "symmetry": "A", "area_percent_of_strongest": 2, "kinetic_energy_and_motion": "O 70%, P 23%; bends H₂PO₄ groups"}, {"frequency_cm-1": 533, "symmetry": "B3", "area_percent_of_strongest": 7, "kinetic_energy_and_motion": "O 54%, H 36%; bends H₂PO₄ groups"}, {"frequency_cm-1": 533, "symmetry": "B2", "area_percent_of_strongest": 3, "kinetic_energy_and_motion": "O 66%, P 20%; bends H₂PO₄ groups"}, {"frequency_cm-1": 539, "symmetry": "B1", "area_percent_of_strongest": "<1", "kinetic_energy_and_motion": "H 54%, O 35%"}, {"frequency_cm-1": 541, "symmetry": "B1", "area_percent_of_strongest": 2, "kinetic_energy_and_motion": "O 59%, H 27%; bends H₂PO₄ groups"}, {"frequency_cm-1": 543, "symmetry": "B3", "area_percent_of_strongest": "<1", "kinetic_energy_and_motion": "H 57%, O 36%; turns H₂O groups"}, {"frequency_cm-1": 551, "symmetry": "A", "area_percent_of_strongest": 9, "kinetic_energy_and_motion": "O 73%; bends H₂PO₄ groups"}, {"frequency_cm-1": 561, "symmetry": "B3", "area_percent_of_strongest": "<1", "kinetic_energy_and_motion": "O 45%, H 41%; bends H₂PO₄ groups"}, {"frequency_cm-1": 565, "symmetry": "B1", "area_percent_of_strongest": "<1", "kinetic_energy_and_motion": "H 62%, O 32%; turns H₂O groups"}, {"frequency_cm-1": 575, "symmetry": "B3", "area_percent_of_strongest": 3, "kinetic_energy_and_motion": "H 52%, O 43%"}, {"frequency_cm-1": 631, "symmetry": "B3", "area_percent_of_strongest": "<1", "kinetic_energy_and_motion": "H 93%; turns H₂O groups"}, {"frequency_cm-1": 640, "symmetry": "B1", "area_percent_of_strongest": "<1", "kinetic_energy_and_motion": "H 93%; turns H₂O groups"}, {"frequency_cm-1": 691, "symmetry": "A", "area_percent_of_strongest": 1, "kinetic_energy_and_motion": "H 93%; turns H₂O groups"}, {"frequency_cm-1": 691, "symmetry": "B2", "area_percent_of_strongest": "<1", "kinetic_energy_and_motion": "H 92%; turns H₂O groups"}, {"frequency_cm-1": 692, "symmetry": "A", "area_percent_of_strongest": 3, "kinetic_energy_and_motion": "H 95%; turns H₂O groups"}, {"frequency_cm-1": 697, "symmetry": "B1", "area_percent_of_strongest": "<1", "kinetic_energy_and_motion": "H 96%; turns H₂O groups"}, {"frequency_cm-1": 712, "symmetry": "B3", "area_percent_of_strongest": "<1", "kinetic_energy_and_motion": "H 93%; turns H₂O groups"}, {"frequency_cm-1": 719, "symmetry": "B2", "area_percent_of_strongest": "<1", "kinetic_energy_and_motion": "H 94%; turns H₂O groups"}, {"frequency_cm-1": 761, "symmetry": "B3", "area_percent_of_strongest": "<1", "kinetic_energy_and_motion": "H 94%; turns H₂O groups"}, {"frequency_cm-1": 764, "symmetry": "B1", "area_percent_of_strongest": "<1", "kinetic_energy_and_motion": "H 93%; turns H₂O groups"}, {"frequency_cm-1": 764, "symmetry": "B2", "area_percent_of_strongest": "<1", "kinetic_energy_and_motion": "H 96%; turns H₂O groups"}, {"frequency_cm-1": 765, "symmetry": "A", "area_percent_of_strongest": "<1", "kinetic_energy_and_motion": "H 93%; turns H₂O groups"}, {"frequency_cm-1": 827, "symmetry": "B3", "area_percent_of_strongest": "<1", "kinetic_energy_and_motion": "H 87%; turns H₂O groups"}, {"frequency_cm-1": 836, "symmetry": "B1", "area_percent_of_strongest": 1, "kinetic_energy_and_motion": "H 83%, O 16%; turns H₂O groups"}, {"frequency_cm-1": 842, "symmetry": "A", "area_percent_of_strongest": 6, "kinetic_energy_and_motion": "H 89%; turns H₂O groups"}, {"frequency_cm-1": 842, "symmetry": "B2", "area_percent_of_strongest": "<1", "kinetic_energy_and_motion": "H 89%; turns H₂O groups"}, {"frequency_cm-1": 875, "symmetry": "B1", "area_percent_of_strongest": "<1", "kinetic_energy_and_motion": "O 76%, H 15%; stretches P–O symmetrically"}, {"frequency_cm-1": 887, "symmetry": "B2", "area_percent_of_strongest": "<1", "kinetic_energy_and_motion": "O 80%; stretches P–O symmetrically"}, {"frequency_cm-1": 894, "symmetry": "B3", "area_percent_of_strongest": "<1", "kinetic_energy_and_motion": "O 79%; stretches P–O symmetrically"}, {"frequency_cm-1": 901, "symmetry": "A", "area_percent_of_strongest": 43, "kinetic_energy_and_motion": "O 77%, P 16%; stretches P–O"}, {"frequency_cm-1": 924, "symmetry": "B1", "area_percent_of_strongest": "<1", "kinetic_energy_and_motion": "H 86%; bends H₂PO₄ groups"}, {"frequency_cm-1": 925, "symmetry": "B3", "area_percent_of_strongest": "<1", "kinetic_energy_and_motion": "H 78%; bends H₂PO₄ groups"}, {"frequency_cm-1": 929, "symmetry": "A", "area_percent_of_strongest": "<1", "kinetic_energy_and_motion": "H 95%; bends H₂PO₄ groups"}, {"frequency_cm-1": 933, "symmetry": "B2", "area_percent_of_strongest": "<1", "kinetic_energy_and_motion": "H 96%; bends H₂PO₄ groups"}, {"frequency_cm-1": 958, "symmetry": "A", "area_percent_of_strongest": 37, "kinetic_energy_and_motion": "O 63%, P 29%; stretches P–O antisymmetrically"}, {"frequency_cm-1": 959, "symmetry": "B3", "area_percent_of_strongest": "<1", "kinetic_energy_and_motion": "O 52%, P 28%, H 21%; stretches P–O antisymmetrically"}, {"frequency_cm-1": 964, "symmetry": "B1", "area_percent_of_strongest": "<1", "kinetic_energy_and_motion": "O 51%, P 30%, H 18%; stretches P–O antisymmetrically"}, {"frequency_cm-1": 965, "symmetry": "B2", "area_percent_of_strongest": "<1", "kinetic_energy_and_motion": "O 53%, P 32%, H 15%; stretches P–O antisymmetrically"}, {"frequency_cm-1": 976, "symmetry": "A", "area_percent_of_strongest": 2, "kinetic_energy_and_motion": "H 87%; bends H₂PO₄ groups"}, {"frequency_cm-1": 978, "symmetry": "B3", "area_percent_of_strongest": "<1", "kinetic_energy_and_motion": "H 94%; bends H₂PO₄ groups"}, {"frequency_cm-1": 995, "symmetry": "B1", "area_percent_of_strongest": "<1", "kinetic_energy_and_motion": "H 85%; bends H₂PO₄ groups"}, {"frequency_cm-1": 996, "symmetry": "B2", "area_percent_of_strongest": "<1", "kinetic_energy_and_motion": "H 81%; bends H₂PO₄ groups"}, {"frequency_cm-1": 1018, "symmetry": "A", "area_percent_of_strongest": 52, "kinetic_energy_and_motion": "O 59%, P 32%; stretches P–O"}, {"frequency_cm-1": 1036, "symmetry": "B3", "area_percent_of_strongest": "<1", "kinetic_energy_and_motion": "O 61%, P 35%; stretches P–O"}, {"frequency_cm-1": 1055, "symmetry": "B2", "area_percent_of_strongest": "<1", "kinetic_energy_and_motion": "O 64%, P 31%; stretches P–O symmetrically"}, {"frequency_cm-1": 1082, "symmetry": "B1", "area_percent_of_strongest": 1, "kinetic_energy_and_motion": "O 59%, P 33%; stretches P–O"}, {"frequency_cm-1": 1152, "symmetry": "A", "area_percent_of_strongest": 8, "kinetic_energy_and_motion": "O 55%, P 43%; stretches P–O antisymmetrically"}, {"frequency_cm-1": 1153, "symmetry": "B1", "area_percent_of_strongest": "<1", "kinetic_energy_and_motion": "O 52%, P 35%; stretches P–O"}, {"frequency_cm-1": 1157, "symmetry": "B2", "area_percent_of_strongest": "<1", "kinetic_energy_and_motion": "O 55%, P 41%; stretches P–O antisymmetrically"}, {"frequency_cm-1": 1205, "symmetry": "B3", "area_percent_of_strongest": "<1", "kinetic_energy_and_motion": "O 44%, P 33%, H 23%; stretches P–O"}, {"frequency_cm-1": 1264, "symmetry": "B2", "area_percent_of_strongest": "<1", "kinetic_energy_and_motion": "H 93%; bends H₂PO₄ groups"}, {"frequency_cm-1": 1265, "symmetry": "A", "area_percent_of_strongest": "<1", "kinetic_energy_and_motion": "H 94%; bends H₂PO₄ groups"}, {"frequency_cm-1": 1281, "symmetry": "B1", "area_percent_of_strongest": "<1", "kinetic_energy_and_motion": "H 87%; bends H₂PO₄ groups"}, {"frequency_cm-1": 1290, "symmetry": "B3", "area_percent_of_strongest": "<1", "kinetic_energy_and_motion": "H 79%; bends H₂PO₄ groups"}, {"frequency_cm-1": 1314, "symmetry": "A", "area_percent_of_strongest": 1, "kinetic_energy_and_motion": "H 95%; bends H₂PO₄ groups"}, {"frequency_cm-1": 1320, "symmetry": "B3", "area_percent_of_strongest": "<1", "kinetic_energy_and_motion": "H 87%; bends H₂PO₄ groups"}, {"frequency_cm-1": 1351, "symmetry": "B2", "area_percent_of_strongest": "<1", "kinetic_energy_and_motion": "H 92%; bends H₂PO₄ groups"}, {"frequency_cm-1": 1358, "symmetry": "B1", "area_percent_of_strongest": "<1", "kinetic_energy_and_motion": "H 87%; bends H₂PO₄ groups"}, {"frequency_cm-1": 1646, "symmetry": "B1", "area_percent_of_strongest": "<1", "kinetic_energy_and_motion": "H 93%; bends H₂O groups"}, {"frequency_cm-1": 1652, "symmetry": "B3", "area_percent_of_strongest": "<1", "kinetic_energy_and_motion": "H 94%; bends H₂O groups"}, {"frequency_cm-1": 1667, "symmetry": "A", "area_percent_of_strongest": "<1", "kinetic_energy_and_motion": "H 94%; bends H₂O groups"}, {"frequency_cm-1": 1675, "symmetry": "B2", "area_percent_of_strongest": "<1", "kinetic_energy_and_motion": "H 94%; bends H₂O groups"}, {"frequency_cm-1": 1689, "symmetry": "B2", "area_percent_of_strongest": "<1", "kinetic_energy_and_motion": "H 94%; bends H₂O groups"}, {"frequency_cm-1": 1689, "symmetry": "B3", "area_percent_of_strongest": "<1", "kinetic_energy_and_motion": "H 94%; bends H₂O groups"}, {"frequency_cm-1": 1692, "symmetry": "B1", "area_percent_of_strongest": "<1", "kinetic_energy_and_motion": "H 94%; bends H₂O groups"}, {"frequency_cm-1": 1695, "symmetry": "A", "area_percent_of_strongest": "<1", "kinetic_energy_and_motion": "H 94%; bends H₂O groups"}, {"frequency_cm-1": 2628, "symmetry": "A", "area_percent_of_strongest": 100, "kinetic_energy_and_motion": "H 92%; stretches O–H"}, {"frequency_cm-1": 2631, "symmetry": "B3", "area_percent_of_strongest": 2, "kinetic_energy_and_motion": "H 92%; stretches O–H"}, {"frequency_cm-1": 2639, "symmetry": "B2", "area_percent_of_strongest": "<1", "kinetic_energy_and_motion": "H 92%; stretches O–H"}, {"frequency_cm-1": 2640, "symmetry": "A", "area_percent_of_strongest": 69, "kinetic_energy_and_motion": "H 91%; stretches O–H"}, {"frequency_cm-1": 2643, "symmetry": "B1", "area_percent_of_strongest": "<1", "kinetic_energy_and_motion": "H 92%; stretches O–H"}, {"frequency_cm-1": 2757, "symmetry": "B3", "area_percent_of_strongest": 27, "kinetic_energy_and_motion": "H 93%; stretches O–H"}, {"frequency_cm-1": 2778, "symmetry": "B2", "area_percent_of_strongest": 44, "kinetic_energy_and_motion": "H 93%; stretches O–H"}, {"frequency_cm-1": 2789, "symmetry": "B1", "area_percent_of_strongest": 10, "kinetic_energy_and_motion": "H 93%; stretches O–H"}, {"frequency_cm-1": 3404, "symmetry": "A", "area_percent_of_strongest": 47, "kinetic_energy_and_motion": "H 94%; stretches O–H"}, {"frequency_cm-1": 3405, "symmetry": "B1", "area_percent_of_strongest": 11, "kinetic_energy_and_motion": "H 94%; stretches O–H"}, {"frequency_cm-1": 3412, "symmetry": "B2", "area_percent_of_strongest": 11, "kinetic_energy_and_motion": "H 95%; stretches O–H"}, {"frequency_cm-1": 3418, "symmetry": "B3", "area_percent_of_strongest": 9, "kinetic_energy_and_motion": "H 95%; stretches O–H"}, {"frequency_cm-1": 3498, "symmetry": "B1", "area_percent_of_strongest": 5, "kinetic_energy_and_motion": "H 96%; stretches O–H symmetrically"}, {"frequency_cm-1": 3499, "symmetry": "A", "area_percent_of_strongest": 77, "kinetic_energy_and_motion": "H 96%; stretches O–H symmetrically"}, {"frequency_cm-1": 3501, "symmetry": "B2", "area_percent_of_strongest": 2, "kinetic_energy_and_motion": "H 96%; stretches O–H symmetrically"}, {"frequency_cm-1": 3514, "symmetry": "B3", "area_percent_of_strongest": "<1", "kinetic_energy_and_motion": "H 96%; stretches O–H symmetrically"}, {"frequency_cm-1": 3533, "symmetry": "B3", "area_percent_of_strongest": 19, "kinetic_energy_and_motion": "H 93%; stretches O–H antisymmetrically"}, {"frequency_cm-1": 3540, "symmetry": "A", "area_percent_of_strongest": 9, "kinetic_energy_and_motion": "H 92%; stretches O–H antisymmetrically"}, {"frequency_cm-1": 3541, "symmetry": "B1", "area_percent_of_strongest": "<1", "kinetic_energy_and_motion": "H 93%; stretches O–H antisymmetrically"}, {"frequency_cm-1": 3552, "symmetry": "B2", "area_percent_of_strongest": "<1", "kinetic_energy_and_motion": "H 92%; stretches O–H antisymmetrically"}, {"frequency_cm-1": 3711, "symmetry": "A", "area_percent_of_strongest": 21, "kinetic_energy_and_motion": "H 94%; stretches O–H"}, {"frequency_cm-1": 3712, "symmetry": "B2", "area_percent_of_strongest": 6, "kinetic_energy_and_motion": "H 94%; stretches O–H"}, {"frequency_cm-1": 3716, "symmetry": "B1", "area_percent_of_strongest": 7, "kinetic_energy_and_motion": "H 94%; stretches O–H"}, {"frequency_cm-1": 3720, "symmetry": "B3", "area_percent_of_strongest": 3, "kinetic_energy_and_motion": "H 94%; stretches O–H"}], "optical_modes_by_where_symmetry_allows_them": {"Raman": "42A", "Raman and infrared": "41B1 + 41B2 + 41B3"}, "mean_electronic_permittivity": 2.16}, "structure": {"cell": {"a": 6.548, "b": 7.183, "c": 11.259}, "sites": [["Na", "4a", 0.2175, 0.1091, 0.4216], ["H", "4a", 0.0143, 0.4347, 0.3766], ["H", "4a", 0.0159, 0.0959, 0.6518], ["H", "4a", 0.0936, 0.4713, 0.5039], ["H", "4a", 0.1244, 0.6495, 0.2556], ["H", "4a", 0.1427, 0.4709, 0.1802], ["H", "4a", 0.2252, 0.2654, 0.9669], ["P", "4a", 0.0419, 0.7839, 0.6517], ["O", "4a", 0.0236, 0.3785, 0.4554], ["O", "4a", 0.0452, 0.5453, 0.2264], ["O", "4a", 0.0528, 0.7741, 0.7847], ["O", "4a", 0.0687, 0.9872, 0.6022], ["O", "4a", 0.1823, 0.2204, 0.8846], ["O", "4a", 0.1977, 0.6653, 0.5861]], "relaxed_in": "r²SCAN", "starting_structure": "a measured one from the Crystallography Open Database"}, "ground_state": {"method": "r²SCAN", "program": "dft", "energy_above_hull_meV_per_atom": 0, "magnetic_order": "none"}, "notes_on_the_results": {"notes": ["The line at 3499 cm⁻¹ is 77% as strong as the strongest, so the calculation's error could make them change places.", "In the vibration at 2628 cm⁻¹, with the largest move of an atom taken as 0.1 Å, the first-order changes of length include 0.00 to +0.11 Å for O–H (0.97 to 1.02 Å long, and changing most at 1.02).", "For the three strongest lines, the sites with at least 15% of the kinetic energy are: H6 (82%) in the A line at 2628 cm⁻¹; H3 (51%) and H1 (45%) in the A line at 3499 cm⁻¹; H2 (82%) in the A line at 2640 cm⁻¹. An element's sites are numbered in the structure's order."]}, "run_times": {"this_property": ["r²SCAN DFPT Γ-point phonons, permittivity and Born charges with their ground state (56 atoms, 18 k-points, further k-points of its own for the field's response): 3.0 min on 16 vCPUs (Intel Xeon).", "r²SCAN DFPT Raman tensors and χ⁽²⁾ with their ground state (56 atoms, 18 k-points, further k-points of its own for the field's response): 99 s on 16 vCPUs (Intel Xeon).", "Together these used 75 vCPU-minutes."]}}